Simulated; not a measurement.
{"formula": "La2MgAu3Ga4", "space_group": "P-4m2", "property": "plasma frequency and Fermi velocity", "method": {"name": "r²SCAN", "program": "The DFT code and BoltzTraP2 26.3.1", "known_error": "In our tests on 28 metals, its plasma frequencies missed the measured ones by 13% in the median and were mostly too high, most of all in the magnets Fe and FeSn, at 1.7 and 2.6 times the measured."}, "notes": ["BoltzTraP2 interpolated the bands from 252 irreducible k-points. The sums over the Fermi surface are at 300 K, without spin–orbit coupling. The plasma frequency is Drude's, unscreened. All electrons are taken to have one mean free path λ, which isn't calculated. Correlations that make electrons heavier are left out."], "structure": {"cell": {"a": 4.378, "c": 11.014}, "sites": [["La", "2g", 0, 0.5, 0.2568], ["Mg", "1a", 0, 0, 0], ["Au", "1b", 0.5, 0.5, 0], ["Au", "2g", 0, 0.5, 0.6278], ["Ga", "1c", 0.5, 0.5, 0.5], ["Ga", "1d", 0, 0, 0.5], ["Ga", "2g", 0, 0.5, 0.8579]], "relaxed_in": "r²SCAN", "starting_structure": "a calculated one from the Alexandria database"}, "values": {"plasma_frequency_eV": 4.76, "rms_fermi_velocity_1e5_m_per_s": 6.48, "resistivity_times_mean_free_path_1e-16_ohm_m2": 14.7, "lowest_plasma_frequency_eV": 3.99, "highest_plasma_frequency_eV": 5.11, "resistivity_times_mean_free_path_along_best_axis_1e-16_ohm_m2": 12.9, "resistivity_times_mean_free_path_along_worst_axis_1e-16_ohm_m2": 20.3}, "ground_state": {"method": "r²SCAN", "program": "dft", "energy_above_hull_meV_per_atom": 35, "magnetic_order": "none"}, "notes_on_the_results": {"notes": ["The plasma frequency is 5.11 eV in the ab plane and 3.99 along c, with a root mean square of 4.76. On their own k-mesh, these sums have 0.44 states per eV and atom at the Fermi level.", "The resistivity times λ is 12.9 × 10⁻¹⁶ Ω m² in the ab plane and 20.3 along c, with a harmonic mean of 14.7."]}, "run_times": {"this_property": ["r²SCAN single point with band energies (10 atoms, 256 k-points, bands at 50 k-points): 38 s on 4 vCPUs (AMD EPYC).", "r²SCAN single point with band energies, 4 runs (10 atoms, 256 k-points): from 15 s (bands at 105 k-points) to 36 s (bands at 320 k-points) on 16 vCPUs (AMD EPYC), summing to 1.8 min.", "BoltzTraP2, band interpolation and Boltzmann transport, 3 runs (10 atoms, 6 bands): from 7 s (50 irreducible k-points) to 9 s (252 irreducible k-points) on 4 vCPUs (AMD EPYC), summing to 23 s.", "Together these used 33 vCPU-minutes."]}}